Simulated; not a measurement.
{"formula": "Ba2Pd6BiSb", "space_group": "C2/m", "property": "relaxed structure and formation energy", "method": {"name": "r²SCAN+rVV10", "program": "our DFT code"}, "notes": ["A learned potential took the relaxation's first steps, and DFT finished it. No distortion of lower symmetry was looked for, except any that an order of spins or orbitals brings, so the crystal may be unstable against one.", "The values with spin–orbit coupling rest on a further run, with no atom moved. All the others leave it out. In our tests on six compounds, our DFT code and VASP differed by 0.01 eV per atom on average in the coupling's effect on the formation energy.", "The hull is built from a list of measured and predicted phases of these elements, in the same method. Most of those were relaxed by a learned potential and then loosely by DFT, which in a few left the potential's cell as it was.", "In our tests the cohesive energies of 22 transition metals missed by 0.4 eV per atom on average, and a compound carries its elements' errors in proportion.", "Without spin–orbit coupling, which lowers free atoms of Tl, Pb, Bi and Po, the cohesive energy is too high.", "The states at the Fermi level are averaged over about 0.1 eV.", "A label such as Pd1 counts that element's sites, in the structure's order.", "Our list of phases has no other structure of this formula, so none was compared."], "structure": {"cell": {"a": 12.771, "b": 5.706, "c": 8.873, "beta": 131.93}, "sites": [["Ba", "4i", 0.2481, 0, 0.7865], ["Pd", "4i", 0.2516, 0, 0.4003], ["Pd", "8j", 0.0206, 0.2512, 0.2752], ["Bi", "2a", 0, 0, 0], ["Sb", "2d", 0, 0.5, 0.5]], "relaxed_in": "r²SCAN+rVV10", "before_relaxation": {"source": "a calculated one from the Alexandria database", "space_group": "C2/m", "cell": {"a": 12.948, "b": 5.835, "c": 8.934, "beta": 131.43}, "sites": [["Ba", "4i", 0.2476, 0, 0.7835], ["Pd", "4i", 0.2517, 0, 0.3954], ["Pd", "8j", 0.0244, 0.2513, 0.279], ["Bi", "2a", 0, 0, 0], ["Sb", "2d", 0, 0.5, 0.5]]}}, "values": {"formation_energy_eV_per_atom": -0.593, "energy_above_hull_meV_per_atom": 55, "cohesive_energy_eV_per_atom": 4.24, "band_gap_eV": 0.0, "states_at_fermi_level_per_eV_per_atom": 0.43, "unenhanced_sommerfeld_coefficient_mJ_per_K2_per_mol_of_atoms": 1.01, "density_g_per_cm3": 8.59, "volume_Å3_per_atom": 24.06, "magnetic_order": "none", "formation_energy_with_spin_orbit_eV_per_atom": -0.58, "band_gap_with_spin_orbit_eV": 0.0, "states_at_fermi_level_with_spin_orbit_per_eV_per_atom": 0.41, "dimensions_of_bonding": 3, "is_polar": false, "nearest_neighbours_Å": {"Pd–Sb": 2.6, "Pd–Bi": 2.69, "Ba–Pd": 3.3}, "neighbours": {"Ba": "11 Pd at 3.30 to 3.67 Å, 2 Sb at 3.73 Å and 2 Bi at 3.73 Å", "Pd1": "1 Sb at 2.66 Å, 6 Pd (2 at 2.75, 2 at 2.76 and 2 at 3.37 Å), 1 Bi at 2.77 Å and 3 Ba (2 at 3.30 and 1 at 3.46 Å)", "Pd2": "1 Sb at 2.60 Å, 1 Bi at 2.69 Å, 4 Pd at 2.75 to 2.87 Å and 4 Ba at 3.41 to 3.67 Å", "Bi": "6 Pd (4 at 2.69 and 2 at 2.77 Å) and 4 Ba at 3.73 Å", "Sb": "6 Pd (4 at 2.60 and 2 at 2.66 Å) and 4 Ba at 3.73 Å"}, "lowest_mixture_of_other_formulas": [{"formula": "BaPd3Sb", "space_group": "I4_1md", "share_of_atoms": 0.5, "formation_energy_eV_per_atom": -0.727, "structure_is_by_analogy": true}, {"formula": "BaPd2Bi2", "space_group": "P2_1/m", "share_of_atoms": 0.2, "formation_energy_eV_per_atom": -0.706, "structure_is_from": "the Materials Project"}, {"formula": "BaPd2", "space_group": "Fd-3m", "share_of_atoms": 0.18, "formation_energy_eV_per_atom": -0.657, "structure_is_from": "the Materials Project"}, {"formula": "Pd5Bi", "space_group": "C2/m", "share_of_atoms": 0.12, "formation_energy_eV_per_atom": -0.207, "structure_is_from": "Alexandria"}], "energy_above_that_mixture_meV_per_atom": 55}, "notes_on_the_results": {"notes": ["The formation energy is relative to bcc Ba, fcc Pd (ferromagnetic in r²SCAN+rVV10, unlike the real metal; the moments lower that metal by about 10 meV per Pd atom), rhombohedral Bi and rhombohedral Sb.", "No lower state came from starting with parallel spins."], "on_the_method": {"known_error": "On compounds with a large volume per atom in our tests, it missed measured formation enthalpies by 0.06 eV per atom and volumes by 1.7% on average. Its competing phases and elements may have used any of our builds. Put on one zero, their energies agreed within 0.13 meV per atom in nine of ten, but about one magnetic run in fifty ended in another state."}}, "run_times": {"relaxation_and_ground_state": ["The learned potential PET-MAD, first guess at the structure, which DFT may not use (10 atoms): 11 s on 4 vCPUs (Intel Xeon).", "Our DFT code, r²SCAN+rVV10 single point, 2 runs (10 atoms): 15 s (144 k-points, light settings) and 17 s (45 k-points, spin-polarised) on 4 vCPUs (AMD EPYC).", "Our DFT code, r²SCAN+rVV10 single point, 3 runs (10 atoms): from 7 s (144 k-points, spin-polarised, light settings) to 12 s (384 k-points) on 16 vCPUs (AMD EPYC), summing to 28 s.", "Our DFT code, r²SCAN+rVV10 relaxation (10 atoms, 180 k-points, 5 steps): 14 s on 16 vCPUs (AMD EPYC).", "Our DFT code, r²SCAN+rVV10 single point with band energies (10 atoms, 180 k-points, bands at 276 k-points): 40 s on 16 vCPUs (AMD EPYC).", "Our DFT code, r²SCAN+rVV10 single point with density of states (10 atoms, 75 k-points, 600-point k-mesh for the density of states): 18 s on 16 vCPUs (AMD EPYC).", "Our DFT code, r²SCAN+rVV10+SOC single point with density of states (10 atoms, 75 k-points, 600-point k-mesh for the density of states): 48 s on 16 vCPUs (AMD EPYC).", "Together these used 42 vCPU-minutes."]}}